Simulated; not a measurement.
{"formula": "La2UN4", "space_group": "Pbam", "property": "Bader charges", "method": {"name": "r²SCAN, with Bader's analysis of the density", "program": "our DFT code", "known_error": "In our tests on over 100 crystals, our DFT code's and VASP's mean charges of an element differed by 0.01 e in the median, and by about 0.3 e at most, in perchlorates, where our DFT code's match a calculation with all the electrons."}, "notes": ["A Bader charge is not an oxidation state: in a salt it's usually smaller, and in an alloy it also counts how the atoms share the space.", "Our own script averages the atoms' charges, and gives any maximum of the density on a bond between two like atoms of a non-metal or metalloid to those atoms.", "The values leave out spin–orbit coupling.", "The remaining notes are on the crystal's structure and ground state.", "In our tests against measurement, r²SCAN bound U₂N₃ too strongly, by 0.12 to 0.15 eV per atom, though it had UN's formation energy right.", "The gap in r²SCAN is typically 20 to 30% too narrow, by our tests.", "With spin–orbit coupling a gap in r²SCAN is usually too narrow, so it needn't be nearer the real one than the gap without."], "structure": {"cell": {"a": 6.101, "b": 10.263, "c": 3.622}, "sites": [["La", "4g", 0.0622, 0.3235, 0], ["U", "2b", 0, 0, 0.5], ["N", "4g", 0.2204, 0.0434, 0], ["N", "4h", 0.1373, 0.8168, 0.5]], "relaxed_in": "r²SCAN", "starting_structure": "a calculated one from the Alexandria database"}, "values": {"mean_charges_e": {"La": 1.88, "U": 2.51, "N": -1.57}, "mean_basin_volumes_Å3": {"La": 19.3, "U": 15.5, "N": 14.8}}, "ground_state": {"method": "r²SCAN", "program": "our DFT code", "energy_above_hull_meV_per_atom": 0, "magnetic_order": "none"}, "run_times": {"this_property": ["Our DFT code, r²SCAN single point with Bader charges (14 atoms, 180 k-points): 63 s on 4 vCPUs (Intel Xeon)."]}}